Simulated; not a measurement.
{"step": "BH2OC(CH3)(CHC(CH3)(O))* → BHOC(CH3)(CHC(CH3)(O))* + H*", "face": "Pt(111)", "about": "Part of a network of reactions for the thermal atomic layer deposition of Pt on itself. The slab was cut from the crystal at rev-vdW-DF2's lattice (a = 3.954 Å), and is 6.8 Å thick, with its lowest 50% of atoms held. In rev-vdW-DF2's tests of this slab with Cl, CO and an adatom, a finer k-mesh than the energies' moved an energy of adsorption by up to 0.02 eV (1.5%), a wider cell (where the site was the same) by 0.03 eV (1.7%), and more held layers by 0.04 eV (2.7%), where the percentages are of those energies' mean size.", "method": "Plane-wave PAW DFT in our DFT code. rev-vdW-DF2 made the structures and vibrations, from starts that learned potentials proposed, and r²SCAN+rVV10, optB88-vdW and RPBE are single points on those structures. optB88-vdW is close kin to rev-vdW-DF2, so their agreement shows little, and RPBE has no dispersion, so it binds large fragments too weakly. A star marks what is adsorbed. Each fragment is alone in its cell on a clean face, where a film that grows is crowded and rough. Energies are electronic, with no zero-point energy unless they say so. The slab is Pt76, with its lowest 38 atoms held, in a cell of 1.29 nm² by 25 Å, with a dipole correction. Its k-mesh is 2×2 shifted for structures and 3×3 shifted for energies, which are extrapolated from a Gaussian smearing of 0.2 eV. Each energy had a search for lower electronic states. rev-vdW-DF2's also tested for a magnet, and the other methods have spin only where it found one. Wavenumbers are with the slab held still, so by the reduced mass the stretch of a bond to one of its atoms is too low, by up to about half where that atom is much the lighter. Reactants and products are each at their lowest found, and apart, from runs that aren't among those timed here. Free molecules and solids were relaxed in rev-vdW-DF2 too, in cells and meshes of their own, and each method has one cutoff for them and the slab. Atoms count as bonded within 1.22 times the sum of their covalent radii plus 0.1 Å, and hollows of different stacking aren't told apart.", "search": "The learned potential PET-MAD began 18 scans and 40 guesses with the bonds half made, and refined the lowest, which it also tried at 24 other places. Another learned potential climbed from 32 copies of the lowest tops. DFT tried 3 of the lowest paths, and a lower one may exist. Moves between sites and conformers are taken to be faster than the step. One calculator jumped between all these structures, which is the likely cause of any warning on its trajectory's energy.", "known_errors": ["Against 15 barriers of small molecules on Ru, Rh, Ir and NiAl, derived from measurements (three are those of functionals that match molecular beams, one of them RPBE), the mean absolute error was 0.41 eV (46% of the mean size) in rev-vdW-DF2, 0.50 (55%) in r²SCAN+rVV10, 0.35 (39%) in optB88-vdW and 0.16 (18%) in RPBE. On average rev-vdW-DF2 put the 7 from the gas 0.56 eV (77%) too low, the 5 splittings on the surface 0.29 eV (31%) too low and the 3 recombinations 0.28 eV (22%) too high. In rev-vdW-DF2, 29 differences between them of over 0.2 eV (0.87 on average) were 58% off, and 86% had the right sign. So rev-vdW-DF2 missed our pass mark (0.2 eV and 25%, with differences under 50% off and 85% right in sign). RPBE met it. Trends between faces are barely tested. No measured case had a halogen, a precursor or a large ligand, or was on Mo or a silicide.", "A random 162 steps were searched again on PET-MAD alone, about three times as hard and from another seed. In rev-vdW-DF2 its top was over 0.1 eV lower (about 14% of a typical barrier) in 24, and that much higher in 11. Only 10 of the lower ones were converged saddles that lead to the products, and those were at most 0.5 eV lower.", "As a test of the program alone, VASP made r²SCAN+rVV10 single points on the same structures for 1099 steps of smaller fragments without spin. Its barriers differed from our DFT code's by a mean 0.004 eV (0.6% of their mean size), and by at most 0.03."], "outcome": "The top is a saddle that was converged on DFT's forces, with a negative curvature along its mode. DFT relaxations from its two sides gave the structures before and after it. Those could stop at 0.05 eV/Å, so either may be a shelf and no true minimum. The saddle's mode hardly changes the reacting B–H distance, so it's mainly another motion, such as a turn, a slide or an approach to the slab.", "in_rev-vdW-DF2": {"apart": {"BH2OC(CH3)(CHC(CH3)(O))*": "B to 1 Pt; C to 1 Pt (×3); O to 1 Pt", "BHOC(CH3)(CHC(CH3)(O))*": "B to 2 Pt; C to 1 Pt (×2); O to 1 Pt", "H*": "H to 3 Pt"}, "along_the_path": {"before": {"eV_against_the_top_on_the_structures_mesh": -0.15, "parting_B1–H3_Å": 1.22, "bonded": "B to 1 Pt; C to 1 Pt; O to 1 Pt"}, "top": {"eV_against_the_top_on_the_structures_mesh": 0.0, "parting_B1–H3_Å": 1.26, "bonded": "B to 1 Pt; C to 1 Pt; O to 1 Pt"}, "after": {"eV_against_the_top_on_the_structures_mesh": -0.78, "parting_B1–H3_Å": 2.98, "bonded": "B to 1 Pt; H to 1 Pt; C to 1 Pt (×2)"}}, "at_the_top": {"bonds_to_the_slab_Å": {"B1–Pt(s)": [2.19], "C10–Pt(s)": [2.2], "O17–Pt(s)": [2.22]}, "own_bonds_Å": {"B1–H2": 1.21, "B1–H3": 1.26, "B1–O4": 1.48, "O4–C5": 1.3, "C5–C6": 1.49, "C5–C10": 1.43, "C10–C12": 1.47, "C12–C13": 1.5, "C12–O17": 1.26}, "bader_charge_e": 0.12, "bader_charges_e": {"B1": 1.66, "O4": -1.26, "C5": 0.69, "C6": 0.02, "C10": -0.1, "C12": 0.83, "C13": 0.01, "O17": -1.04}, "work_function_eV": {"clean": 5.95, "with_it": 4.86}, "d_band_centre_of_the_bonded_atoms_when_clean_eV": -2.18, "largest_move_of_a_slab_atom_Å": 0.15, "wavenumbers_cm-1": "173i 58 69 100 120 134 170 191 203 230 250 272 320 337 432 494 502 518 549 581 734 806 855 887 921 954 979 989 1001 1034 1086 1254 1259 1328 1336 1364 1378 1394 1412 1426 1445 1483 1970 2475 2928 2940 2970 3001 3004 3041 3059", "structure_Å": "B1 0.00 0.00 2.17; H2 -0.88 -0.68 2.64; H3 1.11 -0.60 2.08; O4 0.04 1.32 2.85; C5 0.99 2.20 2.78; C6 0.63 3.54 3.33; H7 1.24 4.34 2.89; H8 -0.43 3.74 3.14; H9 0.78 3.54 4.43; C10 2.26 1.82 2.26; H11 2.36 0.73 2.19; C12 3.59 2.34 2.61; C13 3.84 3.46 3.56; H14 3.27 3.34 4.50; H15 4.91 3.53 3.78; H16 3.52 4.41 3.10; O17 4.59 1.71 2.16; Pt(s) -0.53 0.47 0.10; Pt(s) 1.78 2.20 0.14; Pt(s) 4.38 1.02 0.06"}}, "notes": ["In RPBE the reactant lies above the free molecule at this structure, so that method's rates here mean little.", "No barrier was sought between the gas and its adsorbed state."], "run_times": ["a search for a fragment's poses with the learned potential PET-MAD (93 atoms): 1,104 s on 16 vCPUs (AMD EPYC).", "a search for a step's saddles with the learned potential PET-MAD (93 atoms): 2,774 s on 16 vCPUs (AMD EPYC).", "rev-vdW-DF2 search for a saddle and its ends in our DFT code, with the learned potential PET-MAD choosing the steps, 2 runs (93 atoms): 872 to 948 s each on 16 vCPUs (AMD EPYC).", "rev-vdW-DF2 relaxation of a slab in our DFT code (76 atoms): 85 s on 16 vCPUs (Intel Xeon).", "rev-vdW-DF2 single point on a slab in our DFT code, with a search for lower electronic states, 3 runs (76 to 93 atoms): 26 to 1,003 s each on 16 vCPUs (AMD EPYC, Intel Xeon).", "r²SCAN+rVV10 single point on a slab in our DFT code, with a search for lower electronic states, 2 runs (76 to 93 atoms): 201 to 528 s each on 16 vCPUs (AMD EPYC).", "optB88-vdW single point on a slab in our DFT code, with a search for lower electronic states, 2 runs (76 to 93 atoms): 106 to 121 s each on 16 vCPUs (AMD EPYC).", "RPBE single point on a slab in our DFT code, with a search for lower electronic states, 2 runs (76 to 93 atoms): 88 to 137 s each on 16 vCPUs (Intel Xeon).", "searches for saddles and their ends with a learned potential, and not DFT (93 atoms): 40 s on one shared H100.", "rev-vdW-DF2 force constants of an adsorbate by finite differences in our DFT code, 3 runs (93 atoms): 845 to 1,233 s each on 16 vCPUs (AMD EPYC)."]}